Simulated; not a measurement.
{"formula": "CuI", "space_group": "F-43m", "property": "the band gap in LAK, TASK, mTASK or HLE17, semilocal stand-ins for a hybrid", "method": {"name": "a meta-GGA made for gaps, starting from the crystal as relaxed in r²SCAN+rVV10", "program": "VASP 6.6.1", "settings": {"functional": "HLE17"}, "run_in": "HLE17", "in_general": "Each meta-GGA is self-consistent on the ground state's structure and magnetic order, without spin–orbit coupling. In our tests against measured gaps, mean errors for s–p semiconductors and wide-gap insulators were: TASK +0.1 and −0.5 eV, mTASK +0.4 and +0.5, LAK −0.2 and −2.4, HLE17 −0.3 and −1.7, and r²SCAN −0.6 and −2.5. All were low for oxides with empty d shells, and TASK averaged −0.7 in oxides and fluorides. VASP gives the levels, and our own scripts find the band edges. Any check in GPAW calls Libxc through a wrapper of our own for LAK and HLE17, and makes some of its PAW files afresh.", "caveats": ["HLE17's authors scaled its exchange and correlation empirically, partly to match semiconductors' measured band gaps, and this crystal may have been among those used."]}, "structure": {"cell": {"a": 5.981}, "sites": [["Cu", "4a", 0, 0, 0], ["I", "4c", 0.25, 0.25, 0.25]], "relaxed_in": "r²SCAN+rVV10", "starting_structure": "a measured one from the Crystallography Open Database"}, "values": {"band_gap_in_HLE17_in_eV": 2.54, "excess_of_the_least_direct_gap_over_the_band_gap_in_HLE17_in_eV": 0}, "notes_on_the_results": {"notes": ["Band gap in HLE17, by VASP, on the structure that r²SCAN+rVV10 gave: 2.54 eV, direct, at Γ.", "Band gap in r²SCAN+rVV10 itself, by our DFT code in the ground state: 1.67 eV, direct, at Γ."]}, "run_times": {"this_calculation": ["VASP, HLE17 ground state and band-edge search (2 atoms, 6×6×6 k-mesh): 44 s on 16 vCPUs (AMD EPYC)."]}}